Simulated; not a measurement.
{"formula": "Ag2Br3Cl", "space_group": "Pm", "property": "Bader charges", "method": {"name": "r²SCAN+rVV10, with Bader's analysis of the density", "program": "our DFT code", "known_error": "In our tests on over 100 crystals, our DFT code's and VASP's mean charges of an element differed by 0.01 e in the median, and by about 0.3 e at most, in perchlorates, where our DFT code's match a calculation with all the electrons."}, "notes": ["Sites are numbered by element in the order of the structure's list, and are given only where an element's atoms differ by 0.05 e or more.", "A Bader charge is not an oxidation state: in a salt it's usually smaller, and in an alloy it also counts how the atoms share the space.", "Our own script averages the atoms' charges, and gives any maximum of the density on a bond between two like atoms of a non-metal or metalloid to those atoms.", "Electrons between the atoms, as in an electride, count as an atom's unless the density has a maximum there.", "The remaining notes are on the crystal's structure and ground state.", "Without a U, r²SCAN+rVV10 can turn an insulating oxide or halide with moments into a metal.", "r²SCAN+rVV10 can give a metal moments that are too large, or that the real one lacks, and can choose the wrong order."], "structure": {"cell": {"a": 6.873, "b": 3.698, "c": 6.961, "beta": 116.49}, "sites": [["Ag", "1a", 0, 0, 0], ["Ag", "1b", 0.4908, 0.5, 0.4954], ["Br", "1a", 0.2324, 0, 0.5074], ["Br", "1a", 0.753, 0, 0.4914], ["Br", "1b", 0.7351, 0.5, 1.0018], ["Cl", "1b", 0.246, 0.5, 0.0053]], "relaxed_in": "r²SCAN+rVV10", "starting_structure": "a calculated one from the Open Quantum Materials Database"}, "values": {"mean_charges_e": {"Ag": 0.68, "Br": -0.3, "Cl": -0.46}, "charges_of_unlike_sites_e": {"Ag1": 0.72, "Ag2": 0.64}, "mean_basin_volumes_Å3": {"Ag": 18.0, "Br": 31.4, "Cl": 28.1}}, "ground_state": {"method": "r²SCAN+rVV10", "program": "our DFT code", "energy_above_hull_meV_per_atom": 21, "magnetic_order": "antiferromagnetic"}, "run_times": {"this_property": ["Our DFT code, r²SCAN+rVV10 single point with Bader charges (12 atoms, 270 k-points, spin-polarised): 1.9 min on 16 vCPUs (Intel Xeon)."]}}